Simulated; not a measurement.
{"formula": "SiTe2", "space_group": "P-3m1", "property": "core-level binding energy in X-ray photoemission", "of": {"line": "Te 3d5/2"}, "method": {"name": "HSE06 without the valence electrons' spin–orbit coupling, with a core electron lifted to the Fermi level on one atom in a supercell of 36 atoms, and the valence electrons relaxed (ΔSCF)", "program": "dft", "known_error": "In our tests without moments, this calculation in HSE06 put 15 measured lines of elements past Ti too low by 0.4 to 2.8 eV, so only differences between one element's crystals should be set against measurements."}, "notes": ["The energies are the calculation's own, with no measured line to set their scale. In the supercell, the DFT code's search for a lower state of the electrons was off. Satellites, vibrations and surfaces are left out.", "The remaining notes are on the crystal's structure and ground state.", "A real form can lie above another if it is made at high pressure or temperature. DFT can also misrank two forms, as r²SCAN puts rutile above anatase, and hcp Co above bcc."], "values": {"binding_energy_from_the_fermi_level_eV": 569.05, "counted_from": "the Fermi level"}, "structure": {"cell": {"a": 3.788, "c": 6.74}, "sites": [["Si", "1a", 0, 0, 0], ["Te", "2d", "1/3", "2/3", 0.2386]], "relaxed_in": "r²SCAN+rVV10", "starting_structure": "a calculated one from the Materials Project"}, "ground_state": {"method": "r²SCAN+rVV10", "program": "dft", "energy_above_hull_meV_per_atom": 121, "magnetic_order": "none"}, "notes_on_the_results": {"notes": ["The same calculation in plain r²SCAN gives 571.81 eV. Part of that difference is the core's own, and alike in all of the element's crystals.", "The remaining notes are on the crystal's structure and ground state.", "The crystal lies 121 meV per atom above another structure of this formula, one built by analogy with a form of SiS₂, in space group P2_1/c, whose strongest bonds, judged by their lengths, form a three-dimensional network."]}, "run_times": {"this_property": ["HSE06 single point (3 atoms, 324 k-points): 21 s on 16 vCPUs (AMD EPYC).", "HSE06 ΔSCF core-level binding energy from a ground state and a spin-polarised core-hole run (36 atoms, 3×3×3 k-mesh): 58 min on 32 vCPUs (Intel Xeon).", "r²SCAN+rVV10 single point (3 atoms, 324 k-points): 9 s on 4 vCPUs (AMD EPYC).", "r²SCAN single point (3 atoms, 324 k-points): 9 s on 4 vCPUs (AMD EPYC).", "r²SCAN ΔSCF core-level binding energy from a ground state and a spin-polarised core-hole run (36 atoms, 3×3×3 k-mesh): 2.8 min on 16 vCPUs (AMD EPYC).", "Together these used 32 vCPU-hours."]}}